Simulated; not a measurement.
{"formula": "TiPt8", "space_group": "I4/mmm", "property": "optical response and colour of a metal", "method": {"name": "r²SCAN", "program": "dft", "known_error": "In our tests on 21 metals, its reflectance near 633 nm missed the measured one by 4 percentage points in the median, but by 19 to 28 in copper, TiN and AuAl₂, and in an earlier test by 38 in VN."}, "notes": ["The spectrum is that of independent particles, without local fields or spin–orbit coupling. The free electrons' damping isn't calculated, but taken as 0.1 eV. The transitions between bands are smeared by 0.1 eV, and their lifetimes, which would smooth peaks and dips, are left out.", "A reflectance is a flat surface's at normal incidence, and the colour is that of its mirror reflection in daylight. They and ε are means over polarisations. The film is free-standing and has that mean ε, and the sunlight is AM1.5G. The sphere is far smaller than the wavelength, and a value for a range is a mean over photon energy. The dip is the lowest clear local minimum from 390 to 750 nm, and its place is only rough.", "The lowest plasmon is taken as the first energy at which ε₁ rises through zero with an ε₂ under 2, or under 5 if that zero is sharp."], "structure": {"cell": {"a": 8.346, "c": 3.915}, "sites": [["Ti", "2a", 0, 0, 0], ["Pt", "8h", 0.3382, 0.3382, 0], ["Pt", "8i", 0.3289, 0, 0]], "relaxed_in": "r²SCAN", "starting_structure": "a measured one from the Crystallography Open Database"}, "values": {"unscreened_plasma_energy_of_free_electrons_eV": 5.97, "least_unscreened_plasma_energy_over_polarisations_eV": 5.83, "polarisation_of_plasmon_and_onset": "none, as they are those of the mean ε", "lowest_plasmon_eV": null, "interband_onset_eV": null, "reflectance_percent": {"450 nm": 71, "550 nm": 66, "633 nm": 65, "650 nm": 66}, "permittivity_at_633_nm": {"ε1": -8.0, "ε2": 31}, "dip_in_reflectance": {"wavelength_nm": 600, "reflectance_percent": 64}, "interband_ε2": {"0.5 eV": 96, "0.75 eV": 62, "1 eV": 53, "1.25 eV": 40, "1.5 eV": 40, "2 eV": 30, "3 eV": 17, "5 eV": 5.4}, "plasmonic_quality_−ε1/ε2_at_633_nm": 0.26, "colour_CIELAB": {"L*": 85, "a*": 1, "b*": -4, "C*": 4}, "sunlight_absorbed_by_an_opaque_piece_percent": 29, "daylight_through_a_10_nm_film_percent": 12, "width_of_hyperbolic_range_eV": 0.0, "absorption_of_a_small_sphere_in_water_um2_per_um3": {"400 to 700 nm": 8.9, "700 to 1350 nm": 3.2}, "mean_interband_ε2_from_800_to_2500_nm": 55}, "ground_state": {"method": "r²SCAN", "program": "dft", "energy_above_hull_meV_per_atom": 0, "magnetic_order": "none"}, "notes_on_the_results": {"notes": ["The free electrons' plasma energy is 5.97 eV (5.8 across c and 6.2 along c). The mean ε₁ first rises through zero at 7.74 eV, but with an ε₂ of 4.1 that is too damped to count as a plasmon. With such a loss a zero counts only if its width is under a fifth of its energy, and this one's is 7.20 eV. The mean ε has no plasmon up to 24 eV.", "The mean ε₂ of the transitions between bands is already over 1 at 0.3 eV, the lowest energy that is looked at, so no onset is given.", "At 633 nm, depending on the polarisation, it reflects 65% across c and 67% along c, a contrast of 3 points by the unrounded values.", "The absorption of a small sphere of it in water has no strong, clear peak between 0.5 and 5 eV, but rises to 99 μm² per μm³ by 5 eV. The sphere's plasmon needs ε₁ near −3.5 and a small ε₂."]}, "run_times": {"this_property": ["r²SCAN single point with independent-particle optics (9 atoms, 648 k-points, 87 empty bands): 22 min on 4 vCPUs (AMD EPYC)."]}}